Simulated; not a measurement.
{"formula": "Ba2BiAlS5", "space_group": "Cmc2_1", "property": "spin–orbit splittings at the band edges", "method": {"name": "r²SCAN with spin–orbit coupling", "program": "dft", "known_error": "In our tests on 11 semiconductors with no atom heavier than tellurium, r²SCAN's split-off energies were typically 5% under the measured ones (in Carrier and Wei, arXiv:cond-mat/0403409), while its gaps are usually too narrow, and its spin splittings have had only one test against measurement (Sakano et al., arXiv:1205.3005)."}, "notes": ["The bands, and so the gap, were made self-consistent with spin–orbit coupling, with no atom moved.", "Coordinates of k are in the reciprocal axes of the conventional cell.", "The remaining notes are on the crystal's structure and ground state.", "Without spin–orbit coupling, the gap in r²SCAN+rVV10 of a compound of Pb, Bi or Po can be far wider than the real one, as it is in PbTe and Bi₂Te₃.", "With spin–orbit coupling a gap in r²SCAN+rVV10 is usually too narrow, so it needn't be nearer the real one than the gap without."], "caution": "The crystal's structure or ground state is in some doubt; see the notes after the results.", "structure": {"cell": {"a": 4.065, "b": 17.929, "c": 13.096}, "sites": [["Ba", "4a", 0, 0.1133, 0], ["Ba", "4a", 0, 0.1317, 0.3543], ["Bi", "4a", 0, 0.2027, 0.651], ["Al", "4a", 0, 0.4491, 0.2654], ["S", "4a", 0, 0.0264, 0.6791], ["S", "4a", 0, 0.2903, 0.0091], ["S", "4a", 0, 0.3255, 0.3072], ["S", "4a", 0, 0.346, 0.6748], ["S", "4a", 0, 0.4928, 0.9143]], "relaxed_in": "r²SCAN+rVV10", "starting_structure": "a calculated one from the Alexandria database"}, "values": {"r²SCAN_gap_without_the_coupling_eV": 2.41, "r²SCAN_gap_with_the_coupling_eV": 1.93, "valence_top_at": "near k = (0.23, 1, 0.01)", "conduction_bottom_at": "near k = (0, 0.75, 0)", "valence_spin_splitting_meV": 3, "conduction_spin_splitting_meV": 39, "conduction_spin_splitting_coefficient_α_eV_Å": 0.4}, "ground_state": {"method": "r²SCAN+rVV10", "program": "dft", "energy_above_hull_meV_per_atom": 33, "magnetic_order": "none"}, "notes_on_the_results": {"notes": ["Without the coupling, neither edge is a threefold level that lies clear of the other bands, so no split-off energy is given.", "Spins at the valence edge: the band's two branches lie 3.1 meV apart. The edge is a valley away from the k-points at which time reversal makes them meet, so it has no linear coefficient. Of such points the band comes nearest to the edge at the zone-boundary point k = (0, 1, 0), 169 meV lower, near which its branches part by 2αk, with α of 0.08 eV Å along [0 1 0] and next to nothing across it.", "Spins at the conduction edge: the band's two branches lie 39 meV apart. The edge lies 0.088 Å⁻¹ from the zone-boundary point k = (0, 1, 0), where time reversal makes them meet, and 17 meV lower than the band there. Near that point they part by 2αk, with a linear coefficient α of 0.40 eV Å along [0 1 0], 0.30 along [1 0 0], and next to nothing at right angles to both. The spins circle round the point at right angles to k, in Rashba's pattern. Their component along any one axis makes up at most 68% of their squared length, with each direction of k weighted by its splitting squared. But the spin–orbit field that splits the branches keeps less to one axis than the spins do, since they follow it more fully along some axes than along others. The field's share, which is the largest α² over the sum of α² along α's three principal axes, is 63%, and counts as the overall share. Rashba's pattern makes up 97% of the spins' squared length, with the same weights.", "The remaining notes are on the crystal's structure and ground state.", "The crystal lies 33 meV per atom above another structure of this formula, one built by analogy with a form of Ba₂BiGaS₅, in space group Pnma."]}, "run_times": {"this_property": ["r²SCAN single point (18 atoms, 20 k-points): 18 s on 4 vCPUs (AMD EPYC).", "r²SCAN single point (18 atoms, 120 k-points): 13 s on 16 vCPUs (AMD EPYC).", "r²SCAN single point with band energies (18 atoms, 20 k-points, bands at 48 k-points): 16 s on 16 vCPUs (AMD EPYC).", "r²SCAN single point with band energies, 2 runs (18 atoms, 20 k-points): 18 s (bands at 8 k-points) and 30 s (bands at 18 k-points) on 4 vCPUs (AMD EPYC).", "r²SCAN+SOC single point with band energies (18 atoms, 20 k-points, with a search for the band edges over many further k-points): 2.0 min on 16 vCPUs (AMD EPYC).", "Together these used 45 vCPU-minutes."]}}